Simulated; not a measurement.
{"formula": "CuHg2AlSe4", "space_group": "I-4", "property": "point defect", "of": {"defect": "Al on Cu's site"}, "method": {"name": "HSE06 supercell at one k-point, with the atoms held where r²SCAN+rVV10 left them after a search in PBEsol, and corrected for its size", "program": "VASP 6.6.1, with our DFT code for the band gap and the permittivities, and pydefect 0.10.1 for the correction", "known_error": "This sort of defect wasn't checked systematically, but donors' levels deeper than 0.1 eV were 0.3 eV from measured ones on average, and anion vacancies' 0.5 eV."}, "notes": ["A shallow level's depth isn't the hybrid's own, since the model takes its mass and permittivity from the study in r²SCAN.", "The remaining notes are on the crystal's structure and ground state.", "r²SCAN+rVV10 puts Cu's and Ag's filled d levels too high, so such a compound's gap is typically 0.6 to 1.1 eV too narrow, and can close."], "caution": "Some of these results are doubtful; see the notes after them.", "values": {"host_band_gap_eV": 0.87, "stable_charges": [2, 1, 0], "further_charges_may_be_stable": true, "transition_levels": [{"charges": "+2/+1", "above_valence_band_eV": 0.86, "below_conduction_band_eV": 0.01, "kind": "shallow donor"}, {"charges": "+1/0", "above_valence_band_eV": 0.87, "below_conduction_band_eV": 0.0, "kind": "shallow donor"}]}, "structure": {"cell": {"a": 5.887, "c": 11.466}, "sites": [["Cu", "2a", 0, 0, 0], ["Hg", "2b", 0, 0, 0.5], ["Hg", "2c", 0, 0.5, 0.25], ["Al", "2d", 0, 0.5, 0.75], ["Se", "8g", 0.21, 0.2506, 0.8758]], "relaxed_in": "r²SCAN+rVV10", "starting_structure": "a calculated one from the Alexandria database"}, "ground_state": {"method": "r²SCAN+rVV10", "program": "our DFT code", "energy_above_hull_meV_per_atom": 7, "magnetic_order": "none"}, "notes_on_the_results": {"notes": ["Charges from +2 to 0 were calculated, in a supercell of 48 atoms whose images lie 10.9 Å apart. There, at one mean-value k-point, away from Γ, VASP relaxed ten defect structures with PBEsol, and then, with r²SCAN+rVV10, the best at each charge that the defect held. A relaxation stops, often at its first step in the second functional, once it is predicted to gain under 4 meV more in the first or 8 meV in the second, and that gain is counted. One that runs out of steps may have up to 50 meV left. The size correction (after Kumagai and Oba) uses a static permittivity of 16.1 to 18.8 by axis, from our DFT code's perturbation theory with r²SCAN. That functional gives this crystal a direct gap of only 0.18 eV, so the permittivity is a rough one, from a coarse k-mesh that avoids the points of high symmetry.", "VASP then ran HSE06 on two of the defect's structures and on the perfect cell, with the atoms held. Those are the states that were stable in r²SCAN or might become so, and the hybrid hasn't tested any other charge. The valence-band top is the perfect cell's highest level, moved by r²SCAN's step from its k-point to the true top, and the gap of 0.9 eV is HSE06's by our DFT code. These values leave out spin–orbit coupling, which narrows the ground state's gap by 0.05 eV.", "As the Fermi level rises through the gap, the defect's charge goes from +2 to +1, then 0. (+2/+1) is shallow: no deeper state of its electron was found, and a hydrogen-like model with a calculated band mass of 0.075 free-electron masses binds it by roughly 0.014 eV. (+1/0) is shallow: no deeper state of its electron was found, and a hydrogen-like model with a calculated band mass of 0.075 free-electron masses binds it by under 0.01 eV. No negative state was found to be stable in the gap.", "Counting from the valence-band top, the study from r²SCAN+rVV10's energies, in the same gap, has (+2/+1) shallow, about 0.014 eV from the conduction-band bottom by a hydrogen-like model; (+1/0) shallow, under 0.01 eV from the conduction-band bottom by a hydrogen-like model.", "At a charge of +2, it has 4 Se at 2.40 Å, where Cu had 4 Se at 2.39 Å.", "In HSE06 some of the charge is in a band at a charge of +1, so that state is left out.", "No run was made at a negative charge, since the search stops where PBEsol shows no level of the defect's own for more electrons, so such a state isn't ruled out.", "These further numbers aren't settled. A state at a charge of +1 isn't counted, since some of the charge is in a band. If it is counted, then by HSE06's own states, at +2 and +1, (+2/+1) lies 0.81 eV inside the conduction band. The energy of so spread an electron depends on the cell. At its one k-point, the perfect crystal's lowest empty level lies 1.19 eV above the conduction-band bottom, and the electron gains up to 0.11 eV by exchange with itself.", "With so narrow a gap in r²SCAN the bands are far from parabolic, so the band mass is rough, and so is a shallow level's depth. Only the nearest neighbours are listed, so longer bonds may be left out."]}, "run_times": {"this_property": ["Our DFT code, r²SCAN single point, 2 runs (8 atoms): 8 s (4×4×4 k-mesh) and 17 s (200 k-points) on 4 vCPUs (AMD EPYC).", "Our DFT code, r²SCAN single point with band energies, 4 runs (8 atoms): from 13 s (128 k-points, bands at 3 k-points) to 29 s (128 k-points, bands at 97 k-points) on 4 vCPUs (AMD EPYC), summing to 69 s.", "Our DFT code, HSE06 single point with band energies, 2 runs (8 atoms, 75 k-points): 59 s (bands at 1 k-point) and 81 s (bands at 3 k-points) on 16 vCPUs (AMD EPYC).", "Our DFT code, HSE06 single point (8 atoms, 75 k-points): 58 s on 16 vCPUs (AMD EPYC).", "Our DFT code, r²SCAN DFPT permittivity and Born charges with their ground state (8 atoms, 4×4×4 k-mesh): 3.1 min on 16 vCPUs (AMD EPYC).", "Our DFT code, r²SCAN DFPT Γ-point phonons with their ground state (8 atoms, 4×4×4 k-mesh): 12 min on 16 vCPUs (AMD EPYC).", "pydefect, finite-size charge corrections, 8 runs: 2 s each on 4 vCPUs, summing to 16 s.", "Its runs, timed or not, include those on the perfect crystal, and the semilocal search for the defect's structures."]}}